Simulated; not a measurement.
{"formula": "CsF", "space_group": "Fm-3m", "property": "relaxed structure and ground state", "method": {"name": "vdW-DF3-opt2", "program": "VASP 6.6.1", "in_general": "The crystal is relaxed with density functional theory in VASP, a plane-wave PAW code, using vdW-DF3-opt2, a nonlocal van der Waals functional, with spin. DFT starts from a learned potential's guess (PET-MAD or PET-OMat) where that lies near the starting structure, and from the starting structure too where the guess goes far. A few collinear magnetic orders are tried wherever a moment survives, and the relaxation keeps the starting symmetry unless such an order lowers it. All this is at 0 K, for perfectly ordered crystals, without zero-point energy, spin–orbit coupling or a Hubbard U. VASP gives the energies, forces and stresses, and our own optimiser moves the atoms and the cell, with the stress corrected for the finite cutoff."}, "structure": {"cell": {"a": 5.972}, "sites": [["Cs", "4a", 0, 0, 0], ["F", "4b", 0.5, 0.5, 0.5]], "relaxed_in": "vdW-DF3-opt2", "starting_structure": "a measured one from the Crystallography Open Database", "before_relaxation": {"space_group": "Fm-3m", "cell": {"a": 6.008}, "sites": [["Cs", "4a", 0, 0, 0], ["F", "4b", 0.5, 0.5, 0.5]]}}, "values": {"volume_Å3_per_atom": 26.63, "density_g_per_cm3": 4.74, "formation_energy_eV_per_atom": -2.811, "band_gap_eV": 5.34, "least_direct_gap_eV": 5.63, "magnetic_order": "none"}, "measured": ["Measured at an unlisted temperature: a = 6.008 Å (Wyckoff, Crystal Structures, volume 1, 1963; COD 9008621). The relaxed volume is 1.8% smaller."], "notes_on_the_results": {"notes": ["Relaxed CsF: space group Fm-3m, 2 atoms in the primitive cell, 26.63 Å³ per atom, 4.74 g/cm³", "Neighbours: Cs has 6 F at 2.99 Å [CsF₆ octahedron]. F has 6 Cs at 2.99 Å.", "Formation energy: −2.811 eV per atom, from bcc Cs (space group Im-3m) and F₂ molecules.", "Magnetism: no moments survive from a start with parallel spins.", "Band gap (vdW-DF3-opt2): 5.34 eV, indirect, from X to Γ. The least direct gap is 5.63 eV, at X."]}, "run_times": {"this_calculation": ["VASP, vdW-DF3-opt2 single point, 2 runs (2 atoms): 10 s (7×7×7 k-mesh) and 14 s (5×5×5 k-mesh, spin-polarised, light settings) on 16 vCPUs.", "The learned potential PET-OMat, finite-difference Hessian to precondition DFT's relaxation (2 atoms): 11 s on 4 vCPUs (AMD EPYC).", "VASP, vdW-DF3-opt2 relaxation (2 atoms, 5×5×5 k-mesh, 3 steps): 23 s on 16 vCPUs (Intel Xeon).", "VASP, vdW-DF3-opt2 single point with band energies (2 atoms, 6×6×6 k-mesh, bands at 52 k-points): 25 s on 16 vCPUs (Intel Xeon).", "Together these used 20 vCPU-minutes."]}}